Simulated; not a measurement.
{"formula": "Zr2PdPtGa2", "space_group": "P-6m2", "property": "plasma frequency and Fermi velocity", "method": {"name": "r²SCAN", "program": "The DFT code and BoltzTraP2 26.3.1", "known_error": "In our tests on 28 metals, its plasma frequencies missed the measured ones by 13% in the median and were mostly too high, most of all in the magnets Fe and FeSn, at 1.7 and 2.6 times the measured."}, "notes": ["BoltzTraP2 interpolated the bands from 3194 irreducible k-points. The sums over the Fermi surface are at 300 K, without spin–orbit coupling. The plasma frequency is Drude's, unscreened. All electrons are taken to have one mean free path λ, which isn't calculated. Correlations that make electrons heavier are left out.", "These are the figures of the magnetic order that is given, and can change much with that order."], "caution": "The crystal's structure or ground state is in some doubt; see the notes after the results.", "structure": {"cell": {"a": 4.466, "c": 5.957}, "sites": [["Zr", "2g", 0, 0, 0.2526], ["Pd", "1c", "1/3", "2/3", 0], ["Pt", "1f", "2/3", "1/3", 0.5], ["Ga", "1d", "1/3", "2/3", 0.5], ["Ga", "1e", "2/3", "1/3", 0]], "relaxed_in": "r²SCAN", "starting_structure": "a calculated one from the Open Quantum Materials Database"}, "values": {"plasma_frequency_eV": 3.56, "rms_fermi_velocity_1e5_m_per_s": 4.58, "resistivity_times_mean_free_path_1e-16_ohm_m2": 19.6, "lowest_plasma_frequency_eV": 3.53, "highest_plasma_frequency_eV": 3.62, "resistivity_times_mean_free_path_along_best_axis_1e-16_ohm_m2": 16.1, "resistivity_times_mean_free_path_along_worst_axis_1e-16_ohm_m2": 22.0}, "ground_state": {"method": "r²SCAN", "program": "dft", "energy_above_hull_meV_per_atom": 65, "magnetic_order": "antiferromagnetic"}, "notes_on_the_results": {"notes": ["The plasma frequency is 3.53 eV in the ab plane and 3.62 along c, with a root mean square of 3.56. On their own k-mesh, these sums have 0.40 states per eV and atom at the Fermi level.", "The resistivity times λ is 22.0 × 10⁻¹⁶ Ω m² in the ab plane and 16.1 along c, with a harmonic mean of 19.6.", "The remaining notes are on the crystal's structure and ground state.", "DFT often gives a metal weak moments that the real one lacks, so this one's may not be real.", "Against the structure on which the magnetic orders were first compared, the lowest one's relaxation strains the crystal by up to 2.5%."]}, "run_times": {"this_property": ["r²SCAN single point with band energies, 15 runs (12 atoms, 576 k-points, spin-polarised): from 25 s (bands at 77 k-points) to 3.0 min (bands at 533 k-points) on 16 vCPUs, summing to 21 min.", "BoltzTraP2, band interpolation and Boltzmann transport, 4 runs (12 atoms): from 6 s (14 bands, 77 irreducible k-points) to 13 s (16 bands, 1,151 irreducible k-points) on 4 vCPUs (AMD EPYC), summing to 34 s.", "BoltzTraP2, band interpolation and Boltzmann transport (12 atoms, 16 bands, 3,194 irreducible k-points): 92 s on 32 vCPUs (AMD EPYC).", "Together these used 6.6 vCPU-hours."]}}